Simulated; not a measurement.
{"formula": "CaMgGeO4", "space_group": "Pnma", "property": "Bader charges", "method": {"name": "r²SCAN, with Bader's analysis of the density", "program": "our DFT code", "known_error": "In our tests on over 100 crystals, our DFT code's and VASP's mean charges of an element differed by 0.01 e in the median, and by about 0.3 e at most, in perchlorates, where our DFT code's match a calculation with all the electrons."}, "notes": ["A Bader charge is not an oxidation state: in a salt it's usually smaller, and in an alloy it also counts how the atoms share the space.", "Our own script averages the atoms' charges, and gives any maximum of the density on a bond between two like atoms of a non-metal or metalloid to those atoms.", "The remaining notes are on the crystal's structure and ground state.", "The gap in r²SCAN is typically 20 to 30% too narrow, by our tests."], "structure": {"cell": {"a": 11.241, "b": 6.379, "c": 4.993}, "sites": [["Ca", "4c", 0.2255, 0.25, 0.488], ["Mg", "4a", 0, 0, 0], ["Ge", "4c", 0.42, 0.25, 0.9214], ["O", "4c", 0.0577, 0.25, 0.7559], ["O", "4c", 0.4209, 0.25, 0.2693], ["O", "8d", 0.1474, 0.5319, 0.2645]], "relaxed_in": "r²SCAN", "starting_structure": "a calculated one from the Materials Project"}, "values": {"mean_charges_e": {"Ca": 1.62, "Mg": 1.76, "Ge": 2.38, "O": -1.44}, "mean_basin_volumes_Å3": {"Ca": 12.0, "Mg": 4.8, "Ge": 8.2, "O": 16.1}}, "ground_state": {"method": "r²SCAN", "program": "our DFT code", "energy_above_hull_meV_per_atom": 0, "magnetic_order": "none"}, "run_times": {"this_property": ["Our DFT code, r²SCAN single point with Bader charges (28 atoms, 120 k-points): 14 s on 16 vCPUs (AMD EPYC)."]}}